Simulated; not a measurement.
{"formula": "BaRhO3", "space_group": "P6_3/mmc", "property": "magnetic ordering temperature, exchange couplings and magnons", "method": {"name": "r²SCAN linear response, with a classical Monte Carlo", "program": "The DFT code and UppASD 6.0.2"}, "notes": ["These values belong to the calculated collinear order, which may well not be the real one, and another order would have others.", "The spins are turned slightly, with all the electrons free to relax, and the energy is mapped on E = −Σ J e·e over pairs of unit vectors, so a positive J favours parallel spins.", "The Curie–Weiss temperature is much rougher than an ordering temperature, and can have the wrong sign where couplings compete.", "A coupling's neighbours are the number of such pairs that an atom of its first site has, on average.", "An element's sites are numbered as they come in the structure.", "The remaining notes are on the crystal's structure and ground state.", "A real form can lie above another if it is made at high pressure or temperature. DFT can also misrank two forms, as r²SCAN puts rutile above anatase, and hcp Co above bcc.", "Without a U, r²SCAN can turn an insulating oxide or halide with moments into a metal.", "r²SCAN can give a metal moments that are too large, or that the real one lacks, and can choose the wrong order."], "caution": "Some of these results are doubtful; see the notes after them.", "values": {"curie_temperature_K": 248, "mean_field_temperature_K": 539, "curie_weiss_temperature_K": 539, "model_keeps_the_order": true, "magnon_bandwidth_meV": 706, "spin_wave_stiffness_meV_Å2": 291, "exchange_stiffness_pJ_per_m": 1.7, "mean_spins_with_what_they_induce_μB": {"Rh": 1.0}, "chief_couplings": [{"pair": "Rh–Rh", "distance_Å": 2.62, "neighbours": 1, "J_meV": 56.0}, {"pair": "Rh–Rh", "distance_Å": 3.98, "neighbours": 3, "J_meV": 42.5}, {"pair": "Rh–Rh", "distance_Å": 5.75, "neighbours": 6, "J_meV": -3.8}, {"pair": "Rh–Rh", "distance_Å": 5.85, "neighbours": 6, "J_meV": -2.5}, {"pair": "Rh–Rh", "distance_Å": 6.32, "neighbours": 6, "J_meV": -0.8}]}, "structure": {"cell": {"a": 5.747, "c": 9.636}, "sites": [["Ba", "2a", 0, 0, 0], ["Ba", "2c", "1/3", "2/3", 0.25], ["Rh", "4f", "1/3", "2/3", 0.6138], ["O", "6g", 0.5, 0, 0], ["O", "6h", 0.8177, 0.6354, 0.25]], "relaxed_in": "r²SCAN", "starting_structure": "a measured one from the Crystallography Open Database"}, "measured": ["Measurements find no magnetic order, from its Pauli paramagnetism (Injac et al., Acta Crystallographica Section A, 2021)."], "ground_state": {"method": "r²SCAN", "program": "dft", "energy_above_hull_meV_per_atom": 15, "magnetic_order": "ferromagnetic"}, "notes_on_the_results": {"notes": ["An oxide or a halide without a gap is often a false metal, whose couplings can be far from the real crystal's.", "In this calculation it is a metal. The moment on O1 (0.18 μB) counts as induced, and not as a spin. Induced moments are by Hirshfeld's partitioning.", "All of one atom's couplings add up to: Rh +139 meV. The model fades them out between 12 and 24 Å, and each sum is of the faded ones, though the chief couplings are given whole.", "In the model this order is stable against every small turn, so no spiral, canting or other order lies lower.", "Moments this small change their size as they turn, which the model leaves out, so the temperatures may be wrong by a factor of two or more.", "The magnons are from linear spin-wave theory without anisotropy. The higher magnons would be broadened by the electrons' spin flips. The model holds these small moments at a fixed size, so its magnons may be far off.", "The response is on a k-mesh of 405 points, with a smearing of 0.1 eV.", "A metal's distant couplings converge slowly. In our test on 142 metals of up to 16 atoms, by the force theorem, a k-mesh 1.5 times as fine, with the couplings faded out by 36 Å, changed the mean-field temperature by a median 1%. It changed those stiffnesses and magnon speeds that we would give as values by a median 3%, and one in ten by over 14%, and it reversed the order's stability against small turns in 9 of the metals.", "The remaining notes are on the crystal's structure and ground state.", "The crystal lies 15 meV per atom above another structure of this formula, one from our own calculations in space group Pnma.", "The Rh ions lie on a symmetry axis and, by a rough count from the net moment, may have their d level partly filled. Uniform strains that split it led to no clearly lower state, but no run started from a Jahn–Teller distortion that alternates from ion to ion. So r²SCAN could have missed a gap that needs such a distortion, or an order of the orbitals or charges.", "The ground state leaves out spin–orbit coupling, which is strong on Rh, and can change or remove the moments, and with them the order and any gap."]}, "run_times": {"this_property": ["r²SCAN single point with exchange couplings (20 atoms, 405 k-points, spin-polarised): 12 min on 8 vCPUs (Intel Xeon).", "UppASD, classical Heisenberg Monte Carlo temperature scan with the model's ground state and spin waves (4 spins and 1,656 couplings per cell, supercells of some thousands of spins): 5.6 min on 2 vCPUs (AMD EPYC).", "Together these used 1.8 vCPU-hours."]}}